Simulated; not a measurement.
{"formula": "SrMgAg2Au4", "space_group": "R-3m", "property": "relaxed structure and formation energy", "method": {"name": "r²SCAN", "program": "dft", "known_error": "On alloys and other crystals with few anions or none in our tests, it missed measured formation enthalpies by 0.05 eV per atom and volumes by 1.5% on average. Its competing phases and elements may have used any of our builds. Put on one zero, their energies agreed within 0.13 meV per atom in nine of ten, but about one magnetic run in fifty ended in another state."}, "notes": ["A learned potential took the relaxation's first steps, and DFT finished it. No distortion of lower symmetry was looked for, except any that an order of spins or orbitals brings, so the crystal may be unstable against one.", "The values with spin–orbit coupling rest on a further run, with no atom moved. All the others leave it out.", "The hull is built from a list of measured and predicted phases of these elements, in the same method. Most of those were relaxed by a learned potential and then loosely by DFT, which in a few left the potential's cell as it was.", "In our tests the cohesive energies of 22 transition metals missed by 0.4 eV per atom on average, and a compound carries its elements' errors in proportion.", "The states at the Fermi level are averaged over about 0.1 eV.", "A label such as Au1 counts that element's sites, in the structure's order.", "The formation energy is relative to fcc Sr (ferromagnetic in r²SCAN, unlike the real metal; the moments lower that metal by about 8 meV per Sr atom), hcp Mg, fcc Ag and fcc Au.", "Our list of phases has no other structure of this formula, so none was compared."], "structure": {"cell": {"a": 4.668, "c": 26.431}, "sites": [["Sr", "3a", 0, 0, 0], ["Mg", "3b", 0, 0, 0.5], ["Ag", "6c", 0, 0, 0.2399], ["Au", "6c", 0, 0, 0.1283], ["Au", "6c", 0, 0, 0.3994]], "relaxed_in": "r²SCAN", "before_relaxation": {"source": "a calculated one from the Alexandria database", "space_group": "R-3m", "cell": {"a": 4.715, "c": 26.509}, "sites": [["Sr", "3a", 0, 0, 0], ["Mg", "3b", 0, 0, 0.5], ["Ag", "6c", 0, 0, 0.2413], ["Au", "6c", 0, 0, 0.1309], ["Au", "6c", 0, 0, 0.398]]}}, "values": {"formation_energy_eV_per_atom": -0.382, "energy_above_hull_meV_per_atom": 97, "cohesive_energy_eV_per_atom": 3.25, "band_gap_eV": 0.0, "states_at_fermi_level_per_eV_per_atom": 0.34, "unenhanced_sommerfeld_coefficient_mJ_per_K2_per_mol_of_atoms": 0.8, "density_g_per_cm3": 11.14, "volume_Å3_per_atom": 20.79, "magnetic_order": "none", "formation_energy_with_spin_orbit_eV_per_atom": -0.374, "band_gap_with_spin_orbit_eV": 0.0, "states_at_fermi_level_with_spin_orbit_per_eV_per_atom": 0.38, "dimensions_of_bonding": 3, "is_polar": false, "nearest_neighbours_Å": {"Mg–Au": 2.66, "Ag–Au": 2.79, "Sr–Au": 3.21}, "neighbours": {"Sr": "8 Au (6 at 3.21 and 2 at 3.39 Å) and 6 Ag at 3.66 Å", "Mg": "8 Au (2 at 2.66 and 6 at 2.88 Å) [cube]", "Ag": "7 Au (3 at 2.79, 3 at 2.85 and 1 at 2.95 Å), 3 Mg at 3.32 Å and 3 Sr at 3.66 Å", "Au1": "4 Ag (3 at 2.85 and 1 at 2.95 Å), 3 Mg at 2.88 Å, 6 Au (3 at 3.16 and 3 at 3.37 Å) and 1 Sr at 3.39 Å", "Au2": "1 Mg at 2.66 Å, 3 Ag at 2.79 Å, 3 Au at 3.16 Å and 3 Sr at 3.21 Å"}, "lowest_mixture_of_other_formulas": [{"formula": "SrAu2", "space_group": "Imma", "share_of_atoms": 0.375, "formation_energy_eV_per_atom": -0.793, "structure_is_from": "the Materials Project"}, {"formula": "Mg2Au3", "space_group": "I4/mmm", "share_of_atoms": 0.312, "formation_energy_eV_per_atom": -0.533, "structure_is_from": "Alexandria"}, {"formula": "Ag3Au", "space_group": "Pm-3m", "share_of_atoms": 0.2, "formation_energy_eV_per_atom": -0.059, "structure_is_from": "the Materials Project"}, {"formula": "Ag8Au", "space_group": "I4/mmm", "share_of_atoms": 0.113, "formation_energy_eV_per_atom": -0.03, "structure_is_from": "Alexandria"}], "energy_above_that_mixture_meV_per_atom": 97}, "notes_on_the_results": {"notes": ["No lower state came from starting with parallel spins."]}, "run_times": {"relaxation_and_ground_state": ["The learned potential PET-MAD, first guess at the structure, which DFT may not use (8 atoms): 13 s on 4 vCPUs (AMD EPYC).", "r²SCAN single point, 5 runs (8 atoms): from 5 s (242 k-points, light settings) to 14 s (242 k-points, spin-polarised, light settings) on 4 vCPUs (AMD EPYC), summing to 45 s.", "r²SCAN relaxation (8 atoms, 256 k-points, 5 steps): 6 s on 16 vCPUs (Intel Xeon).", "r²SCAN single point with band energies (8 atoms, 338 k-points, bands at 154 k-points): 7 s on 16 vCPUs (AMD EPYC).", "r²SCAN single point with density of states (8 atoms, 108 k-points, 864-point k-mesh for the density of states): 21 s on 4 vCPUs (Intel Xeon).", "r²SCAN+SOC single point with density of states (8 atoms, 108 k-points, 864-point k-mesh for the density of states): 42 s on 16 vCPUs (Intel Xeon).", "Together these used 20 vCPU-minutes."]}}